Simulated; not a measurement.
{"formula": "MnNiIrAl", "space_group": "F-43m", "property": "orbital make-up of the electronic states", "method": {"name": "r²SCAN, with Löwdin's projections of the states", "program": "our DFT code", "known_error": "In our tests on 61 crystals, our DFT code and VASP agreed within 0.05 eV on a centre and 1 point on a share nine times in ten, but another choice of orbitals often changes a share by 10 to 60% of itself, and typically moves a centre by 0.1 eV, or by 0.3 for an early metal's d and 0.7 for a metal's p."}, "notes": ["Our DFT code projects the states on free atoms' orbitals, made orthogonal by Löwdin's method, and our own script averages over energy, so counts and shares are approximate.", "A shell's centre is the mean energy of the middle 80% of its filled states, over all its element's atoms, and its marks are the means around their 10% and 90% points. Its count includes its share of the bonds, so a formally empty shell has one too.", "Energies are from the Fermi level, and states are counted down to −12 eV, or −17 for Al 3p. A shell may have gaps between its marks, so its centre is a mean and needn't be a level. Weight in a distant band can pull a mark far out, and the centre too.", "Densities of states are of both spins, and are converged to about 5%, except beside narrow peaks and in dips. Those at the Fermi level are averaged over about 0.1 eV, so beside a steep edge they take in its tail.", "The rest of the states lies in shells that aren't named, such as most elements' outer s, or in no orbital, as between the atoms. Most metals' empty p shells aren't projected on, so their neighbours' counts and shares take in part of that weight.", "These states are calculated without spin–orbit coupling, which would split Ir 5d.", "The remaining notes are on the crystal's structure and ground state.", "r²SCAN can give a metal moments that are too large, or that the real one lacks, and can choose the wrong order."], "values": {"filled_shells": {"Mn 3d": {"electrons_per_atom": 5.6, "centre_eV": -3.02, "lower_mark_eV": -5.3, "upper_mark_eV": -1.2}, "Ni 3d": {"electrons_per_atom": 8.8, "centre_eV": -2.85, "lower_mark_eV": -4.6, "upper_mark_eV": -1.8}, "Ir 5d": {"electrons_per_atom": 8.2, "centre_eV": -3.54, "lower_mark_eV": -5.7, "upper_mark_eV": -1.4}, "Al 3p": {"electrons_per_atom": 2.5, "centre_eV": -4.39, "lower_mark_eV": -7.3, "upper_mark_eV": -1.4}}, "states_at_the_fermi_level_per_eV_per_atom": 0.23, "mean_states_per_eV_per_atom_in_ranges_from_the_fermi_level": {"−1.5 to 0 eV": 0.47, "−0.3 to 0 eV": 0.18, "0 to 0.3 eV": 0.5, "0 to 1.5 eV": 0.49}, "shares_at_the_fermi_level_percent": {"Ir 5d": 29, "Ni 3d": 25, "Al 3p": 16, "Mn 3d": 13, "the rest": 16}, "states_at_the_fermi_level_per_eV_per_atom_of_its_element": {"Mn 3d": 0.12, "Ni 3d": 0.24, "Ir 5d": 0.27, "Al 3p": 0.15}}, "structure": {"cell": {"a": 5.936}, "sites": [["Mn", "4a", 0, 0, 0], ["Ni", "4c", 0.25, 0.25, 0.25], ["Ir", "4d", 0.75, 0.75, 0.75], ["Al", "4b", 0.5, 0.5, 0.5]], "relaxed_in": "r²SCAN", "starting_structure": "a calculated one from the Alexandria database"}, "ground_state": {"method": "r²SCAN", "program": "our DFT code", "energy_above_hull_meV_per_atom": 12, "magnetic_order": "ferromagnetic"}, "notes_on_the_results": {"notes": ["Within 1.5 eV of the Fermi level the density of states, per eV and atom and averaged over about 0.1 eV, is highest (1.44) at the lower end of that range. Within 1.5 eV of the Fermi level it is lowest (0.16) at +1.45 eV."]}, "run_times": {"this_property": ["Our DFT code, r²SCAN single point with density of states (4 atoms, 10×10×10 k-mesh, 19×19×19 k-mesh for the density of states, spin-polarised): 55 s on 4 vCPUs (Intel Xeon)."]}}